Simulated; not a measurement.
{"formula": "Sr2YMnS5", "space_group": "Cmc2_1", "property": "magnetic ordering temperature, exchange couplings and magnons", "method": {"name": "r²SCAN fit to collinear orders' energies, with a classical Monte Carlo", "program": "The DFT code and UppASD 6.0.2", "known_error": "On insulators in our tests, it came within a quarter of the measured ordering temperature for 8 of 17, and was mostly too high."}, "notes": ["The couplings are from the energies of collinear orders, with the relaxed crystal held. 12 runs were made, in cells of up to 36 atoms. The k-meshes have 24 to 81 points.", "The Curie–Weiss temperature is much rougher than an ordering temperature, and can have the wrong sign where couplings compete.", "A coupling's neighbours are the number of such pairs that an atom of its first site has, on average.", "With the same couplings, quantum spins S would have mean-field and Curie–Weiss temperatures (S + 1)/S times as large as these classical ones.", "For Cr, Mn, Fe and Ni, r²SCAN's couplings are about 1.2 to 2.2 times too strong (judging by Alaei et al., arXiv:2504.15764). Classical spins order too low, which partly hides that in the temperature.", "The remaining notes are on the crystal's structure and ground state.", "r²SCAN can choose the wrong magnetic order, or give one to a crystal that really has none."], "caution": "Some of these results are doubtful; see the notes after them.", "values": {"neel_temperature_K": 117, "mean_field_temperature_K": 232, "curie_weiss_temperature_K": -36, "model_keeps_the_order": true, "magnon_bandwidth_meV": 42, "fastest_magnon_speed_km_per_s": 16, "mean_spins_with_what_they_induce_μB": {"Mn": 4.0}, "chief_couplings": [{"pair": "Mn–Mn", "distance_Å": 4.06, "neighbours": 2, "spins": "opposed", "J_meV": -13.3}, {"pair": "Mn–Mn", "distance_Å": 6.37, "neighbours": 2, "spins": "opposed", "J_meV": -4.0}, {"pair": "Mn–Mn", "distance_Å": 7.55, "neighbours": 4, "spins": "parallel", "J_meV": 6.3}]}, "structure": {"cell": {"a": 4.057, "b": 17.403, "c": 12.193}, "sites": [["Sr", "4a", 0, 0.1199, 0], ["Sr", "4a", 0, 0.1245, 0.3509], ["Y", "4a", 0, 0.1998, 0.6593], ["Mn", "4a", 0, 0.4468, 0.2518], ["S", "4a", 0, 0.0324, 0.6676], ["S", "4a", 0, 0.3038, 0.0125], ["S", "4a", 0, 0.3185, 0.3159], ["S", "4a", 0, 0.3497, 0.6748], ["S", "4a", 0, 0.4993, 0.9159]], "relaxed_in": "r²SCAN", "starting_structure": "a calculated one from the Alexandria database"}, "ground_state": {"method": "r²SCAN", "program": "dft", "energy_above_hull_meV_per_atom": 60, "magnetic_order": "antiferromagnetic"}, "notes_on_the_results": {"notes": ["They are fitted to E = −Σ J e·e over pairs of unit vectors, so a positive J favours parallel spins. There are 4 couplings, out to 8.9 Å, which take in those of longer bonds. Of the couplings, 1 is too small to tell from none, and taken as none. The fit has no separate term for one bond within that reach, at 8.11 Å, so its coupling is either missing or taken in by others. The fit misses the energies by 2.4 meV per spin, where those energies span 53 meV per spin. So large a misfit could hide weak couplings that matter, so the results are rough.", "All of one atom's couplings add up to: Mn +60.0 meV. In such a sum each counts as positive where it favours this order. In the model, parallel spins lie 35 meV per spin above this order, with the structure held.", "In the model this order is stable against every small turn, so no spiral, canting or other order lies lower.", "In one direction its order has next to no stiffness, since its layers or chains are hardly coupled or since couplings cancel, and a lone layer or chain of such spins never quite orders. So the Monte Carlo's figure is only an estimate: the temperature at which the order spreads across the finite sample that was simulated, or across one of its layers. Whether and where the real crystal orders would depend on its anisotropy and on quantum fluctuations, which are left out.", "The magnons are from linear spin-wave theory without anisotropy. The long waves' speed in the slowest direction couldn't be settled.", "Once relaxed, the crystal with parallel spins lies only 4.5 meV per spin above this order, which is far less than in the model. So that state has another structure or other moments, which the model leaves out.", "The remaining notes are on the crystal's structure and ground state.", "Against the structure on which the magnetic orders were first compared, the lowest one's relaxation strains the crystal by up to 1.3% and shifts atoms by up to 0.14 Å.", "Calculated moments can open a gap as narrow as this crystal's in one that is really a metal, as r²SCAN's do in TaSe₂, though a real gap may also be wider."]}, "run_times": {"this_property": ["r²SCAN single point, 12 runs (spin-polarised): from 20 s (18 atoms, 81 k-points) to 56 s (36 atoms, 40 k-points) on 16 vCPUs (AMD EPYC), summing to 7.9 min.", "UppASD, classical Heisenberg Monte Carlo temperature scan with the model's ground state and spin waves (4 spins and 16 couplings per cell, supercells of some thousands of spins): 57 s on 16 vCPUs (AMD EPYC).", "Together these used 2.4 vCPU-hours."]}}